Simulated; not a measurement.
{"formula": "ScIr3", "space_group": "I4/mmm", "property": "Bader charges", "method": {"name": "r²SCAN, with Bader's analysis of the density", "program": "our DFT code", "known_error": "In our tests on over 100 crystals, our DFT code's and VASP's mean charges of an element differed by 0.01 e in the median, and by about 0.3 e at most, in perchlorates, where our DFT code's match a calculation with all the electrons."}, "notes": ["Sites are numbered by element in the order of the structure's list, and are given only where an element's atoms differ by 0.05 e or more.", "A Bader charge is not an oxidation state: in a salt it's usually smaller, and in an alloy it also counts how the atoms share the space.", "Our own script averages the atoms' charges, and gives any maximum of the density on a bond between two like atoms of a non-metal or metalloid to those atoms.", "Electrons between the atoms, as in an electride, count as an atom's unless the density has a maximum there.", "The values leave out spin–orbit coupling."], "caution": "The crystal's structure or ground state is in some doubt; see the notes after the results.", "values": {"mean_charges_e": {"Sc": 1.64, "Ir": -0.55}, "charges_of_unlike_sites_e": {"Ir1": -0.58, "Ir2": -0.55, "Ir3": -0.51}, "mean_basin_volumes_Å3": {"Sc": 8.7, "Ir": 17.2}}, "structure": {"cell": {"a": 3.908, "c": 15.793}, "sites": [["Sc", "4e", 0, 0, 0.1195], ["Ir", "4c", 0, 0.5, 0], ["Ir", "4d", 0, 0.5, 0.25], ["Ir", "4e", 0, 0, 0.3726]], "relaxed_in": "r²SCAN", "starting_structure": "a calculated one from the Alexandria database"}, "ground_state": {"method": "r²SCAN", "program": "our DFT code", "energy_above_hull_meV_per_atom": 32, "magnetic_order": "none"}, "notes_on_the_results": {"notes": ["The remaining notes are on the crystal's structure and ground state.", "Another structure of this formula, one from the Materials Project in space group Pm-3m, lies 25 meV per atom below the crystal."]}, "run_times": {"this_property": ["Our DFT code, r²SCAN single point with Bader charges (8 atoms, 800 k-points): 24 s on 4 vCPUs (Intel Xeon)."]}}